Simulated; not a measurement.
{"material": "amorphous B₁O₀.₉₁N₀.₃₉ on Si", "family": "amorphous insulators on silicon, germanium and other cubic channels", "design": {"channel": "Si", "host": "B", "guest": null, "share": 0.2, "nitrogen": 0.3}, "what": "one periodic stack of amorphous B₁O₀.₉₁N₀.₃₉ and Si(001), with two interfaces", "formula": "B69N31O73Si88", "method": "A stack is periodic, with two abrupt interfaces on Si(001), and has no native oxide, interlayer, hydrogen or fixed charge. The insulator has just enough extra anions to take the electrons of the faces' cut bonds. The insulator was melted and quenched between the faces by the learned potential PET-MAD, with every mass set to 25 u, under restraints that keep the channel whole, its back bonds free of anions, the anions apart and the film unpolarised. Then r²SCAN relaxed it for up to about eight steps at one k-point, with the channel's inner planes held, and lined up the two sides by the potentials at their atoms. The insulator's edges are medians over 6 cells of the glass alone, which PET-MAD quenched and r²SCAN relaxed. They are from PBE0 with 1/ε∞ of exact exchange, in one snapshot of PET-MAD's zero-point and 300 K vibrations. The channel's edges are HSE06's at r²SCAN's lattice, with the valence edge raised as spin–orbit coupling raises r²SCAN's. The code is our DFT code, but for the channel's lattice and spin–orbit shift and the glass's ε∞, which are VASP's.", "check_against_measurements": {"summary": "This method failed its check, against internal photoemission from one group on 12 channels and photoemission from seven groups on silicon. Between channels, a change in the insulator's conduction edge over the channel's valence edge was 0.68 eV off (root mean square), where 0.5 was allowed and predicting no change gives 0.70. A change of insulator was 0.69 eV off for electrons, against 0.64, and 0.87 for holes, against 0.92. Without silica, both were about twice as far off as predicting no change. Against internal photoemission, the conduction edges of insulators other than silica lay 0.5 eV too low on silicon, on average, and 0.5 eV too high on germanium. Barriers for holes were 0.7 eV too high on average, and Al₂O₃'s and HfO₂'s on silicon 0.9 to 2.3 eV too high. Nine of the alloy channels weren't compared, SiGe among them. The channel's gap, which the barrier for electrons subtracts, is unchecked, as are the density, the permittivity and the bonds.", "properties": {}}, "caveats": ["The potential feels no long-range field, and it sets where the ions near the interface end up, and so the interface's dipole. Melting eight pairs again in r²SCAN moved their mean barriers by up to 0.7 eV, and the standard errors leave that out.", "A stack has a gap if r²SCAN gives it over 0.3 eV at its one k-point. The others are averaged in, and the mean is unsound if they are the majority.", "By our own rule, a cell is partly crystallised if its cations' strongest Bragg peak is over half a perfect crystal's. Glassy ones have 0.15 to 0.4 of it, and some lie between.", "The hybrid's gaps of these glasses can miss those of real films by about 2 eV either way. Silica's is 9.9 eV against a measured 8.9 (Afanas'ev and Stesmans, 2000)."], "this_stack": {"electron_barrier_ev": 4.026, "hole_barrier_ev": 2.961, "r2scan_gap_at_one_k_point_ev": 0.08}, "mean_of_all_stacks": {"electron_barrier_ev": 3.81, "hole_barrier_ev": 3.181, "percent_with_a_gap": 50.0}, "partly_crystallised": false, "strongest_bragg_peak_of_the_cations": 0.166, "mean_atom_of_the_channel_faces": {"bonds_to_insulator_anions": 2.062, "bonds_to_insulator_cations": 0.062, "bonds_along_the_face": 0.0, "share_with_under_four_bonds": 0.062}, "largest_force_left_ev_angstrom": 0.308, "quench_ps": 13.8, "structure_from_learned_potential": {"lattice_angstrom": [[10.88, 0.0, 0.0], [0.0, 10.88, 0.0], [0.0, 0.0, 34.779]], "sites_fractional": [["Si", 0.0029, 0.9814, 0.3845], ["Si", 0.2793, 0.243, 0.39], ["Si", 0.0081, 0.5012, 0.3978], ["Si", 0.2781, 0.7938, 0.3887], ["Si", 0.5012, 0.0058, 0.39], ["Si", 0.717, 0.2197, 0.3846], ["Si", 0.465, 0.4688, 0.3929], ["Si", 0.7523, 0.7462, 0.3944], ["Si", 0.1203, 0.3649, 0.3576], ["Si", 0.3816, 0.118, 0.3471], ["Si", 0.13, 0.8687, 0.3451], ["Si", 0.3692, 0.6235, 0.3556], ["Si", 0.6171, 0.3772, 0.3513], ["Si", 0.8789, 0.1246, 0.3513], ["Si", 0.6328, 0.8758, 0.3542], ["Si", 0.8794, 0.6183, 0.3558], ["Si", 0.0018, 0.2506, 0.3133], ["Si", 0.2501, 0.0013, 0.3099], ["Si", 0.9961, 0.7412, 0.3124], ["Si", 0.2441, 0.4968, 0.3159], ["Si", 0.5001, 0.2524, 0.3109], ["Si", 0.7521, 0.998, 0.3131], ["Si", 0.5017, 0.748, 0.3156], ["Si", 0.7498, 0.5007, 0.3141], ["Si", 0.125, 0.125, 0.2737], ["Si", 0.375, 0.375, 0.2737], ["Si", 0.125, 0.625, 0.2737], ["Si", 0.375, 0.875, 0.2737], ["Si", 0.625, 0.125, 0.2737], ["Si", 0.875, 0.375, 0.2737], ["Si", 0.625, 0.625, 0.2737], ["Si", 0.875, 0.875, 0.2737], ["Si", 0.0, 0.0, 0.2346], ["Si", 0.25, 0.25, 0.2346], ["Si", 0.0, 0.5, 0.2346], ["Si", 0.25, 0.75, 0.2346], ["Si", 0.5, 0.0, 0.2346], ["Si", 0.75, 0.25, 0.2346], ["Si", 0.5, 0.5, 0.2346], ["Si", 0.75, 0.75, 0.2346], ["Si", 0.125, 0.375, 0.1955], ["Si", 0.375, 0.125, 0.1955], ["Si", 0.125, 0.875, 0.1955], ["Si", 0.375, 0.625, 0.1955], ["Si", 0.625, 0.375, 0.1955], ["Si", 0.875, 0.125, 0.1955], ["Si", 0.625, 0.875, 0.1955], ["Si", 0.875, 0.625, 0.1955], ["Si", 0.0, 0.25, 0.1564], ["Si", 0.25, 0.0, 0.1564], ["Si", 0.0, 0.75, 0.1564], ["Si", 0.25, 0.5, 0.1564], ["Si", 0.5, 0.25, 0.1564], ["Si", 0.75, 0.0, 0.1564], ["Si", 0.5, 0.75, 0.1564], ["Si", 0.75, 0.5, 0.1564], ["Si", 0.125, 0.125, 0.1173], ["Si", 0.375, 0.375, 0.1173], ["Si", 0.125, 0.625, 0.1173], ["Si", 0.375, 0.875, 0.1173], ["Si", 0.625, 0.125, 0.1173], ["Si", 0.875, 0.375, 0.1173], ["Si", 0.625, 0.625, 0.1173], ["Si", 0.875, 0.875, 0.1173], ["Si", 0.0022, 0.0017, 0.0771], ["Si", 0.2491, 0.252, 0.075], ["Si", 0.0043, 0.4948, 0.0797], ["Si", 0.2541, 0.7499, 0.0771], ["Si", 0.4993, 0.9962, 0.0773], ["Si", 0.7526, 0.2467, 0.0794], ["Si", 0.5012, 0.4933, 0.0779], ["Si", 0.755, 0.7476, 0.0797], ["Si", 0.1197, 0.3818, 0.0352], ["Si", 0.3764, 0.1221, 0.0364], ["Si", 0.1281, 0.8779, 0.0381], ["Si", 0.3834, 0.6221, 0.0386], ["Si", 0.6228, 0.3579, 0.0393], ["Si", 0.8799, 0.1331, 0.0384], ["Si", 0.6275, 0.8628, 0.0405], ["Si", 0.8865, 0.6246, 0.0426], ["Si", 0.9641, 0.2851, 0.9953], ["Si", 0.2547, 0.9949, 0.9966], ["Si", 0.0252, 0.7306, 0.001], ["Si", 0.2367, 0.5267, 0.9992], ["Si", 0.5354, 0.2036, 0.9968], ["Si", 0.7437, 0.0045, 0.0062], ["Si", 0.5416, 0.7067, 0.9986], ["Si", 0.7467, 0.5021, 0.0097], ["O", 0.6079, 0.9954, 0.9152], ["O", 0.4959, 0.1303, 0.7824], ["B", 0.9073, 0.8253, 0.4395], ["B", 0.7386, 0.5887, 0.7678], ["O", 0.2888, 0.4429, 0.7417], ["B", 0.7879, 0.4112, 0.6863], ["N", 0.3529, 0.0349, 0.737], ["B", 0.9691, 0.6684, 0.9316], ["O", 0.2398, 0.8246, 0.8608], ["O", 0.4725, 0.4299, 0.5745], ["O", 0.3276, 0.0355, 0.49], ["O", 0.8407, 0.3134, 0.5488], ["B", 0.7425, 0.3012, 0.5224], ["B", 0.391, 0.3627, 0.9609], ["O", 0.3607, 0.3095, 0.617], ["O", 0.1378, 0.8636, 0.8048], ["O", 0.4584, 0.0392, 0.4355], ["B", 0.3598, 0.3663, 0.7637], ["B", 0.2327, 0.387, 0.7108], ["B", 0.0738, 0.1159, 0.9439], ["N", 0.7953, 0.7815, 0.9062], ["B", 0.1888, 0.8501, 0.6626], ["B", 0.326, 0.7024, 0.7683], ["B", 0.5473, 0.8789, 0.5489], ["O", 0.6506, 0.6, 0.9883], ["N", 0.6432, 0.6212, 0.4703], ["O", 0.5748, 0.3226, 0.6261], ["B", 0.1763, 0.6886, 0.9409], ["O", 0.3345, 0.2451, 0.7569], ["N", 0.5581, 0.7802, 0.5736], ["O", 0.6196, 0.1137, 0.3939], ["B", 0.9183, 0.5534, 0.7253], ["N", 0.6099, 0.5611, 0.7652], ["B", 0.3416, 0.0048, 0.5935], ["O", 0.0794, 0.6564, 0.9154], ["B", 0.535, 0.6273, 0.7366], ["O", 0.4532, 0.0177, 0.6128], ["B", 0.6704, 0.9271, 0.7223], ["B", 0.3059, 0.2832, 0.6519], ["B", 0.8952, 0.2959, 0.8055], ["B", 0.5385, 0.4166, 0.5414], ["O", 0.644, 0.1875, 0.8614], ["N", 0.2755, 0.1765, 0.4385], ["B", 0.3062, 0.8225, 0.8937], ["O", 0.8276, 0.7957, 0.8366], ["O", 0.8956, 0.8107, 0.7014], ["O", 0.7285, 0.1526, 0.5173], ["O", 0.6277, 0.3321, 0.5391], ["O", 0.0963, 0.9929, 0.4226], ["N", 0.894, 0.5373, 0.5713], ["B", 0.8873, 0.4019, 0.5708], ["N", 0.3084, 0.4454, 0.9642], ["B", 0.617, 0.5896, 0.6689], ["O", 0.0051, 0.2174, 0.955], ["B", 0.3812, 0.9716, 0.5195], ["O", 0.1651, 0.073, 0.9671], ["O", 0.2933, 0.8922, 0.6817], ["O", 0.6309, 0.0277, 0.7411], ["O", 0.5922, 0.6401, 0.6319], ["N", 0.8231, 0.6727, 0.5124], ["O", 0.5768, 0.4939, 0.8329], ["O", 0.9661, 0.6183, 0.841], ["B", 0.4699, 0.3578, 0.6066], ["O", 0.4751, 0.2775, 0.9579], ["O", 0.716, 0.3891, 0.8733], ["O", 0.7752, 0.2865, 0.816], ["N", 0.1271, 0.3267, 0.4761], ["B", 0.8353, 0.8484, 0.8729], ["B", 0.6697, 0.081, 0.5386], ["B", 0.7108, 0.2856, 0.85], ["B", 0.8629, 0.4793, 0.9474], ["N", 0.6059, 0.0013, 0.5605], ["O", 0.8137, 0.0713, 0.6749], ["O", 0.2069, 0.3701, 0.8203], ["O", 0.4541, 0.4096, 0.7856], ["B", 0.2396, 0.8155, 0.8221], ["B", 0.7584, 0.6832, 0.4779], ["O", 0.2101, 0.8038, 0.4318], ["N", 0.504, 0.5137, 0.4379], ["O", 0.6569, 0.9253, 0.6826], ["B", 0.5996, 0.0626, 0.7774], ["O", 0.6347, 0.6454, 0.3977], ["O", 0.8995, 0.885, 0.4034], ["N", 0.6374, 0.0959, 0.9798], ["O", 0.6662, 0.0475, 0.6259], ["B", 0.1419, 0.628, 0.727], ["B", 0.0103, 0.8592, 0.705], ["O", 0.0109, 0.1012, 0.8441], ["N", 0.8112, 0.6302, 0.7342], ["O", 0.3581, 0.9111, 0.9769], ["N", 0.8006, 0.7531, 0.4437], ["B", 0.8412, 0.1924, 0.6787], ["O", 0.5, 0.4842, 0.5104], ["B", 0.665, 0.0098, 0.9483], ["B", 0.5076, 0.9646, 0.8928], ["B", 0.772, 0.6499, 0.9033], ["B", 0.0256, 0.274, 0.6108], ["B", 0.3596, 0.0773, 0.4542], ["N", 0.7597, 0.291, 0.6702], ["O", 0.3935, 0.8848, 0.3895], ["B", 0.1121, 0.8771, 0.4395], ["N", 0.1458, 0.6442, 0.9807], ["O", 0.6707, 0.0454, 0.8091], ["N", 0.9348, 0.422, 0.44], ["B", 0.811, 0.7574, 0.7257], ["O", 0.2544, 0.1718, 0.6576], ["O", 0.4763, 0.8888, 0.5158], ["O", 0.7686, 0.2814, 0.4239], ["B", 0.2007, 0.2465, 0.46], ["N", 0.277, 0.7559, 0.9288], ["B", 0.0648, 0.9025, 0.7762], ["B", 0.6602, 0.3575, 0.6516], ["N", 0.8079, 0.5822, 0.8037], ["O", 0.3062, 0.3725, 0.679], ["O", 0.8848, 0.9617, 0.8778], ["B", 0.5728, 0.0224, 0.602], ["B", 0.5745, 0.7124, 0.6034], ["O", 0.4281, 0.6785, 0.747], ["B", 0.5446, 0.4892, 0.7951], ["N", 0.8546, 0.404, 0.9773], ["O", 0.1717, 0.63, 0.6894], ["B", 0.0335, 0.3819, 0.4595], ["N", 0.0575, 0.5846, 0.6284], ["O", 0.5674, 0.6495, 0.6987], ["B", 0.3182, 0.9671, 0.7097], ["B", 0.8179, 0.3525, 0.4511], ["N", 0.8674, 0.5747, 0.923], ["B", 0.9784, 0.092, 0.8059], ["O", 0.3361, 0.7627, 0.8027], ["B", 0.3907, 0.827, 0.946], ["B", 0.8619, 0.6812, 0.8272], ["B", 0.6105, 0.0809, 0.8425], ["N", 0.9704, 0.4044, 0.8126], ["N", 0.6836, 0.4778, 0.6696], ["O", 0.7178, 0.8279, 0.7409], ["O", 0.4947, 0.7519, 0.9574], ["B", 0.9185, 0.524, 0.8182], ["O", 0.3659, 0.3601, 0.3987], ["O", 0.9498, 0.1997, 0.7875], ["O", 0.6811, 0.6038, 0.8816], ["B", 0.5476, 0.53, 0.4781], ["N", 0.7729, 0.9376, 0.961], ["O", 0.3326, 0.9952, 0.5547], ["O", 0.0506, 0.0611, 0.9095], ["B", 0.8575, 0.6128, 0.5421], ["O", 0.9785, 0.991, 0.7835], ["O", 0.0282, 0.589, 0.7393], ["N", 0.9655, 0.3803, 0.6036], ["O", 0.518, 0.0082, 0.8558], ["N", 0.4122, 0.8895, 0.9063], ["B", 0.1862, 0.1163, 0.6284], ["O", 0.1116, 0.3583, 0.7115], ["O", 0.9543, 0.2215, 0.6942], ["O", 0.7713, 0.3588, 0.4864], ["B", 0.1371, 0.6515, 0.6502], ["B", 0.3942, 0.1348, 0.7589], ["O", 0.2341, 0.0087, 0.6131], ["O", 0.1995, 0.7572, 0.6369], ["B", 0.9852, 0.5184, 0.6059], ["B", 0.992, 0.3374, 0.704], ["N", 0.0818, 0.1717, 0.6137], ["O", 0.2133, 0.6696, 0.7563], ["N", 0.8995, 0.4367, 0.7064], ["B", 0.0975, 0.3865, 0.8166], ["N", 0.9388, 0.7658, 0.9595], ["B", 0.5988, 0.6044, 0.4322], ["B", 0.8343, 0.8337, 0.9448], ["O", 0.0721, 0.8607, 0.7394], ["B", 0.7097, 0.0162, 0.6616], ["B", 0.6599, 0.4959, 0.8618], ["O", 0.0139, 0.8298, 0.4599], ["B", 0.9828, 0.0398, 0.8771], ["O", 0.0731, 0.8919, 0.6727]]}, "structure_after_r2scan": {"lattice_angstrom": [[10.88, 0.0, 0.0], [0.0, 10.88, 0.0], [0.0, 0.0, 34.779]], "sites_fractional": [["Si", 0.0014, 0.9787, 0.3869], ["Si", 0.2766, 0.2473, 0.3887], ["Si", 0.9768, 0.4756, 0.3882], ["Si", 0.2796, 0.7946, 0.3887], ["Si", 0.497, 0.0101, 0.3913], ["Si", 0.7119, 0.2245, 0.3882], ["Si", 0.4642, 0.4706, 0.391], ["Si", 0.7468, 0.7534, 0.3963], ["Si", 0.1251, 0.3656, 0.3552], ["Si", 0.3786, 0.1186, 0.3473], ["Si", 0.1287, 0.8711, 0.3461], ["Si", 0.3711, 0.6267, 0.3549], ["Si", 0.6166, 0.3763, 0.3515], ["Si", 0.8777, 0.1283, 0.3553], ["Si", 0.6321, 0.8819, 0.3548], ["Si", 0.8693, 0.626, 0.3551], ["Si", 0.9981, 0.2483, 0.3137], ["Si", 0.2493, 0.0007, 0.3099], ["Si", 0.9973, 0.7427, 0.3124], ["Si", 0.248, 0.501, 0.3148], ["Si", 0.4994, 0.2513, 0.311], ["Si", 0.7541, 0.0013, 0.314], ["Si", 0.5035, 0.7515, 0.3153], ["Si", 0.7474, 0.4985, 0.3135], ["Si", 0.125, 0.125, 0.2737], ["Si", 0.375, 0.375, 0.2737], ["Si", 0.125, 0.625, 0.2737], ["Si", 0.375, 0.875, 0.2737], ["Si", 0.625, 0.125, 0.2737], ["Si", 0.875, 0.375, 0.2737], ["Si", 0.625, 0.625, 0.2737], ["Si", 0.875, 0.875, 0.2737], ["Si", 0.0, 0.0, 0.2346], ["Si", 0.25, 0.25, 0.2346], ["Si", 0.0, 0.5, 0.2346], ["Si", 0.25, 0.75, 0.2346], ["Si", 0.5, 0.0, 0.2346], ["Si", 0.75, 0.25, 0.2346], ["Si", 0.5, 0.5, 0.2346], ["Si", 0.75, 0.75, 0.2346], ["Si", 0.125, 0.375, 0.1955], ["Si", 0.375, 0.125, 0.1955], ["Si", 0.125, 0.875, 0.1955], ["Si", 0.375, 0.625, 0.1955], ["Si", 0.625, 0.375, 0.1955], ["Si", 0.875, 0.125, 0.1955], ["Si", 0.625, 0.875, 0.1955], ["Si", 0.875, 0.625, 0.1955], ["Si", 0.0, 0.25, 0.1564], ["Si", 0.25, 0.0, 0.1564], ["Si", 0.0, 0.75, 0.1564], ["Si", 0.25, 0.5, 0.1564], ["Si", 0.5, 0.25, 0.1564], ["Si", 0.75, 0.0, 0.1564], ["Si", 0.5, 0.75, 0.1564], ["Si", 0.75, 0.5, 0.1564], ["Si", 0.125, 0.125, 0.1173], ["Si", 0.375, 0.375, 0.1173], ["Si", 0.125, 0.625, 0.1173], ["Si", 0.375, 0.875, 0.1173], ["Si", 0.625, 0.125, 0.1173], ["Si", 0.875, 0.375, 0.1173], ["Si", 0.625, 0.625, 0.1173], ["Si", 0.875, 0.875, 0.1173], ["Si", 0.0001, 0.0051, 0.0771], ["Si", 0.246, 0.2546, 0.0753], ["Si", 0.0018, 0.4972, 0.0798], ["Si", 0.2517, 0.7522, 0.0771], ["Si", 0.4967, 0.998, 0.0774], ["Si", 0.7499, 0.2494, 0.0795], ["Si", 0.4984, 0.4959, 0.078], ["Si", 0.752, 0.7507, 0.08], ["Si", 0.1167, 0.3856, 0.0349], ["Si", 0.3709, 0.1233, 0.0369], ["Si", 0.1238, 0.8798, 0.038], ["Si", 0.38, 0.6244, 0.0387], ["Si", 0.6198, 0.3613, 0.0395], ["Si", 0.8772, 0.1382, 0.038], ["Si", 0.6251, 0.8664, 0.0404], ["Si", 0.8829, 0.6278, 0.0431], ["Si", 0.9584, 0.294, 0.9951], ["Si", 0.2485, 0.9984, 0.9965], ["Si", 0.0188, 0.734, 0.001], ["Si", 0.2328, 0.5311, 0.9991], ["Si", 0.5276, 0.2088, 0.9978], ["Si", 0.7385, 0.0115, 0.0066], ["Si", 0.5379, 0.711, 0.9991], ["Si", 0.7436, 0.5067, 0.0103], ["O", 0.5958, 0.0062, 0.916], ["O", 0.4718, 0.1762, 0.7805], ["B", 0.9071, 0.8165, 0.4411], ["B", 0.6879, 0.6343, 0.7631], ["O", 0.2945, 0.4537, 0.7336], ["B", 0.7633, 0.4439, 0.6855], ["N", 0.3062, 0.0683, 0.7473], ["B", 0.9584, 0.6764, 0.9309], ["O", 0.2398, 0.8139, 0.8597], ["O", 0.4743, 0.3863, 0.5642], ["O", 0.331, 0.074, 0.4926], ["O", 0.8782, 0.2912, 0.5523], ["B", 0.7833, 0.2859, 0.5246], ["B", 0.3836, 0.3665, 0.9604], ["O", 0.366, 0.3784, 0.622], ["O", 0.1249, 0.9024, 0.8118], ["O", 0.4495, 0.0459, 0.4362], ["B", 0.3295, 0.3956, 0.7666], ["B", 0.2, 0.4188, 0.7099], ["B", 0.0637, 0.1202, 0.9454], ["N", 0.7872, 0.7956, 0.907], ["B", 0.1723, 0.8664, 0.6705], ["B", 0.2869, 0.7167, 0.7643], ["B", 0.5512, 0.8848, 0.5432], ["O", 0.6471, 0.6047, 0.9893], ["N", 0.6492, 0.6019, 0.4702], ["O", 0.579, 0.3267, 0.6213], ["B", 0.1689, 0.6917, 0.9406], ["O", 0.2876, 0.2777, 0.7709], ["N", 0.5468, 0.7823, 0.5665], ["O", 0.6169, 0.1158, 0.3967], ["B", 0.8722, 0.6059, 0.724], ["N", 0.5612, 0.6001, 0.7612], ["B", 0.3967, 0.0284, 0.5951], ["O", 0.0697, 0.6604, 0.9159], ["B", 0.487, 0.653, 0.7298], ["O", 0.5127, 0.0206, 0.6108], ["B", 0.649, 0.9888, 0.7165], ["B", 0.3059, 0.3217, 0.6518], ["B", 0.8499, 0.3353, 0.8065], ["B", 0.5619, 0.3754, 0.536], ["O", 0.6096, 0.2039, 0.8576], ["N", 0.2661, 0.1839, 0.4365], ["B", 0.3027, 0.8201, 0.8929], ["O", 0.7719, 0.8336, 0.8377], ["O", 0.87, 0.8715, 0.7127], ["O", 0.7723, 0.1416, 0.5141], ["O", 0.6674, 0.3149, 0.5415], ["O", 0.095, 0.9842, 0.4252], ["N", 0.914, 0.5215, 0.5701], ["B", 0.9251, 0.3868, 0.5714], ["N", 0.3022, 0.4506, 0.9636], ["B", 0.5797, 0.6024, 0.6641], ["O", 0.0001, 0.2268, 0.9549], ["B", 0.3952, 0.0122, 0.5206], ["O", 0.1557, 0.0796, 0.969], ["O", 0.2685, 0.9193, 0.6911], ["O", 0.6059, 0.0895, 0.7348], ["O", 0.5547, 0.6416, 0.6257], ["N", 0.8317, 0.6534, 0.5115], ["O", 0.5397, 0.5641, 0.831], ["O", 0.908, 0.6569, 0.8403], ["B", 0.4732, 0.3635, 0.6027], ["O", 0.467, 0.2801, 0.959], ["O", 0.6402, 0.4133, 0.8699], ["O", 0.7265, 0.3309, 0.8136], ["N", 0.1243, 0.3383, 0.4754], ["B", 0.8042, 0.8738, 0.8742], ["B", 0.7098, 0.065, 0.5326], ["B", 0.6571, 0.3134, 0.8463], ["B", 0.8532, 0.4873, 0.9457], ["N", 0.6408, 0.9873, 0.5536], ["O", 0.8444, 0.1143, 0.6682], ["O", 0.1583, 0.4427, 0.816], ["O", 0.4128, 0.4513, 0.7905], ["B", 0.2253, 0.8331, 0.8218], ["B", 0.7622, 0.6667, 0.4781], ["O", 0.2094, 0.7935, 0.4315], ["N", 0.4989, 0.5166, 0.4361], ["O", 0.6659, 0.9929, 0.6774], ["B", 0.5736, 0.1084, 0.7724], ["O", 0.6217, 0.6649, 0.4002], ["O", 0.8976, 0.8801, 0.4052], ["N", 0.6296, 0.1012, 0.9813], ["O", 0.7294, 0.046, 0.615], ["B", 0.1007, 0.6493, 0.7282], ["B", 0.993, 0.8903, 0.7131], ["O", 0.9932, 0.129, 0.8502], ["N", 0.7611, 0.679, 0.7301], ["O", 0.3523, 0.919, 0.9756], ["N", 0.7985, 0.7483, 0.4454], ["B", 0.8511, 0.2357, 0.6762], ["O", 0.5276, 0.4218, 0.5009], ["B", 0.6566, 0.0176, 0.9486], ["B", 0.5019, 0.967, 0.892], ["B", 0.7594, 0.665, 0.903], ["B", 0.0765, 0.2781, 0.6133], ["B", 0.3544, 0.094, 0.4544], ["N", 0.757, 0.3225, 0.6684], ["O", 0.3948, 0.8853, 0.3915], ["B", 0.112, 0.8664, 0.4404], ["N", 0.14, 0.6481, 0.981], ["O", 0.6419, 0.0717, 0.8031], ["N", 0.9342, 0.42, 0.4346], ["B", 0.7693, 0.8097, 0.726], ["O", 0.3216, 0.1974, 0.6566], ["O", 0.4705, 0.9136, 0.5136], ["O", 0.745, 0.2924, 0.4292], ["B", 0.1961, 0.2554, 0.4593], ["N", 0.2707, 0.7582, 0.9289], ["B", 0.0566, 0.9419, 0.7817], ["B", 0.6517, 0.3734, 0.6487], ["N", 0.7592, 0.6291, 0.7989], ["O", 0.2258, 0.3881, 0.6732], ["O", 0.8577, 0.9865, 0.8781], ["B", 0.6268, 0.0185, 0.5951], ["B", 0.551, 0.7144, 0.5966], ["O", 0.3763, 0.7014, 0.7374], ["B", 0.5019, 0.5374, 0.7943], ["N", 0.8501, 0.4159, 0.9771], ["O", 0.1414, 0.645, 0.6918], ["B", 0.0289, 0.3849, 0.4578], ["N", 0.0597, 0.6034, 0.6265], ["O", 0.5239, 0.6663, 0.692], ["B", 0.2838, 0.9976, 0.7191], ["B", 0.8227, 0.3526, 0.4522], ["N", 0.8534, 0.5859, 0.9225], ["B", 0.9598, 0.1288, 0.812], ["O", 0.3088, 0.7861, 0.7961], ["B", 0.3847, 0.8306, 0.9453], ["B", 0.8054, 0.7219, 0.8255], ["B", 0.5892, 0.0938, 0.8387], ["N", 0.9193, 0.4494, 0.8088], ["N", 0.6523, 0.4948, 0.6679], ["O", 0.6677, 0.8796, 0.7351], ["O", 0.4888, 0.7566, 0.9583], ["B", 0.8655, 0.5685, 0.8142], ["O", 0.3655, 0.3617, 0.3975], ["O", 0.9128, 0.2336, 0.7967], ["O", 0.6626, 0.6261, 0.8825], ["B", 0.5585, 0.5027, 0.474], ["N", 0.7668, 0.9469, 0.9614], ["O", 0.3787, 0.0546, 0.5569], ["O", 0.0321, 0.0577, 0.9132], ["B", 0.8711, 0.5936, 0.5407], ["O", 0.9746, 0.0356, 0.7868], ["O", 0.978, 0.6538, 0.7372], ["N", 0.0129, 0.3796, 0.6025], ["O", 0.5157, 0.0062, 0.8544], ["N", 0.4075, 0.89, 0.9053], ["B", 0.2464, 0.1305, 0.6317], ["O", 0.0813, 0.4273, 0.7233], ["O", 0.9544, 0.2782, 0.6951], ["O", 0.8215, 0.3518, 0.4904], ["B", 0.1268, 0.6711, 0.652], ["B", 0.354, 0.1722, 0.7657], ["O", 0.2959, 0.0222, 0.6177], ["O", 0.1934, 0.7797, 0.6436], ["B", 0.0077, 0.5189, 0.6039], ["B", 0.9696, 0.3953, 0.7081], ["N", 0.1343, 0.1782, 0.6201], ["O", 0.174, 0.666, 0.7597], ["N", 0.8663, 0.4833, 0.7079], ["B", 0.0478, 0.4445, 0.8122], ["N", 0.9309, 0.7712, 0.9601], ["B", 0.5923, 0.6088, 0.4332], ["B", 0.8287, 0.8428, 0.9453], ["O", 0.0637, 0.8929, 0.7459], ["B", 0.745, 0.0527, 0.6543], ["B", 0.6142, 0.5327, 0.8603], ["O", 0.0149, 0.8165, 0.4608], ["B", 0.9615, 0.0566, 0.8805], ["O", 0.0525, 0.8979, 0.6787]]}, "definitions": "The barrier for holes is the channel's valence edge less the insulator's, and that for electrons is the insulator's conduction edge less the channel's. By our own rule, the glass's valence edge passes over one filled level for every 20 anions, which in oxides usually puts it 0.2 to 0.7 eV under the highest, and with nitrogen can put it further. Its conduction edge passes over up to as many empty levels that are spread over fewer than ten atoms.", "run_times": ["r²SCAN and HSE06 on the channel's crystal in our DFT code (8 atoms): 26 s on 16 vCPUs (Intel Xeon).", "melt, quench and vibrations of the glass with PET-MAD, 6 runs (136 atoms): 3,403 to 3,578 s each on 4 vCPUs (AMD EPYC).", "r²SCAN relaxation of the glass in our DFT code, 6 runs (136 atoms): 225 to 454 s each on 16 vCPUs (AMD EPYC).", "levels of the glass in our DFT code, once with HSE06 and twice with dielectric-dependent PBE0, 6 runs (136 atoms): 219 to 426 s each on 16 vCPUs (AMD EPYC, Intel Xeon).", "melt and quench of the insulator on the channel with PET-MAD, 10 runs (261 atoms): 1,593 to 4,394 s each on 16 vCPUs (AMD EPYC).", "r²SCAN relaxation of the stack in our DFT code, 10 runs (261 atoms): 129 to 452 s each on 16 vCPUs (AMD EPYC, Intel Xeon)."]}